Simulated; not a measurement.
{"formula": "RhIrZn6", "space_group": "Pmm2", "property": "Mössbauer parameters", "of": {"nucleus": "193Ir"}, "method": {"name": "r²SCAN", "program": "dft", "known_error": "These runs use's own PAW data, which differ from the ground state's."}, "notes": ["Spin–orbit coupling is left out, which can move the gradients at and beside Ir. In our tests it moved some heavy elements' by next to nothing, and Bi's in Bi₂Se₃ by over half."], "structure": {"cell": {"a": 4.271, "b": 5.272, "c": 4.821}, "sites": [["Rh", "1a", 0, 0, 0], ["Ir", "1d", 0.5, 0.5, 0.3338], ["Zn", "1b", 0, 0.5, 0.0263], ["Zn", "1c", 0.5, 0, 0.3099], ["Zn", "2g", 0, 0.2449, 0.5098], ["Zn", "2h", 0.5, 0.2548, 0.828]], "relaxed_in": "r²SCAN", "starting_structure": "a calculated one from the Open Quantum Materials Database"}, "values": {"sites": {"Ir": {"isomer_shift_mm_per_s": -0.41, "quadrupole_splitting_mm_per_s": -0.81, "Vzz_1e21_V_per_m2": -5.28, "asymmetry": 0.07, "Vzz_axis": "along c"}}}, "ground_state": {"method": "r²SCAN", "program": "dft", "energy_above_hull_meV_per_atom": 17, "magnetic_order": "none"}, "notes_on_the_results": {"notes": ["The parameters are for atoms at rest. Velocities are for the γ ray of 73 keV. The splitting has the sign of eQVzz, for the ground level's tabulated quadrupole moment Q of +751 mb (Stone, IAEA, INDC(NDS)-0833, 2021).", "By Löwdin's projections in the DFT code, Ir's d orbitals hold 8.64 electrons, and dxy + dx²−y² − (dxz + dyz)/2 − dz² is +0.02, with z along the axis of Vzz. These counts move charge from anions to cations, so they compare only between sites with like neighbours, and to about 0.03 electron. A positive imbalance makes Vzz more positive, but uneven p orbitals, which aren't counted, often outweigh it.", "The isomer shift is against Ir metal, from the density at the nucleus by a straight line that is fitted to the measured shifts of 7 sites. So few sites make the known error itself unsure, and five of them are complex ions, which we calculated in salts of our own choice."]}, "run_times": {"this_property": ["r²SCAN single point with electric field gradients (8 atoms, 3,432 k-points): 87 s on 4 vCPUs (Intel Xeon).", "r²SCAN single point with electric field gradients on a coarser k-mesh as a check (8 atoms, 1,760 k-points): 88 s on 4 vCPUs (Intel Xeon).", "r²SCAN single point (8 atoms, 784 k-points): 59 s on 4 vCPUs (AMD EPYC).", "Together these used 16 vCPU-minutes."]}}